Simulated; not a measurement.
{"formula": "Sr3Sn2O7", "space_group": "I4/mmm", "property": "quasiparticle band gap", "method": {"name": "G₀W₀ from r²SCAN, without phonons or spin–orbit coupling, but for the values that name the coupling", "program": "dft", "known_error": "In our tests on 25 oxides such as SnO₂, CaO and LaAlO₃, G₀W₀ from r²SCAN missed 12 measured band gaps by 0.4 eV on average, either way, and lay 0.3 above 13 edges of absorption."}, "notes": ["For the gap with spin–orbit coupling, each band edge is moved as the coupling moves it in r²SCAN.", "Excitons absorb light below this gap: by some tens of meV in a covalent semiconductor, by up to several tenths of an eV in an oxide, and by 1 to 4 eV where molecular ions or separate groups, such as NO₂⁻ or VO₄³⁻, hold them.", "The DFT code gives the quasiparticle levels, and our own scripts extrapolate them in plane waves and k-points and interpolate them onto a denser mesh of k-points.", "Coordinates of k are in the reciprocal axes of the conventional cell."], "structure": {"cell": {"a": 4.063, "c": 20.671}, "sites": [["Sr", "2a", 0, 0, 0], ["Sr", "4e", 0, 0, 0.1857], ["Sn", "4e", 0, 0, 0.4011], ["O", "2b", 0, 0, 0.5], ["O", "4e", 0, 0, 0.3021], ["O", "8g", 0, 0.5, 0.097]], "relaxed_in": "r²SCAN", "starting_structure": "a calculated one from the Alexandria database"}, "values": {"band_gap_eV": 4.56, "gap_type": "indirect", "valence_top_at": "zone-boundary point k = (0.5, 0.5, 0)", "conduction_bottom_at": "Γ", "least_direct_gap_eV": 5.03, "least_direct_gap_at": "Γ", "numerical_error_eV": 0.07, "quasiparticle_weight_at_valence_top": 0.77, "quasiparticle_weight_at_conduction_bottom": 0.84, "gap_between_the_same_states_in_r²SCAN_eV": 2.96, "gap_between_the_same_states_with_bare_exchange_eV": 12.2, "band_gap_with_spin_orbit_eV": 4.57, "least_direct_gap_with_spin_orbit_eV": 5.02}, "ground_state": {"method": "r²SCAN", "program": "dft", "energy_above_hull_meV_per_atom": 14, "band_gap_eV": 2.96, "band_gap_with_spin_orbit_eV": 2.97, "magnetic_order": "none"}, "notes_on_the_results": {"notes": ["On 72 k-points, with the screening and the empty bands cut off at 100 eV, G₀W₀'s gap is an unconverged 4.27 eV. Extrapolating the mesh, from 36 and 72 points, changes that by −0.01 eV. Extrapolating the basis, by runs with harder PAW files and cutoffs of up to 260 eV on a coarser mesh, and by a remainder that is fitted to higher cutoffs in small cells, changes it by +0.31 eV. The numerical error is about ±0.07 eV, mostly from the basis.", "Spin–orbit coupling changes r²SCAN's gap by under 0.02 eV.", "The remaining notes are on the crystal's structure and ground state.", "Another structure of this formula, one from the Materials Project in space group Cmcm, lies 13 meV per atom below the crystal."]}, "run_times": {"this_property": ["G₀W₀@r²SCAN quasiparticle energies with their ground state, 3 runs (12 atoms): from 21 s (16 k-points, 437 bands, 100 eV screening cutoff) to 62 s (16 k-points, 475 bands, 105 eV screening cutoff) on 4 vCPUs (Intel Xeon), summing to 1.9 min.", "G₀W₀@r²SCAN quasiparticle energies with their ground state, 3 runs (12 atoms): from 16 s (72 k-points, 437 bands, 100 eV screening cutoff) to 1.9 min (16 k-points, 1,682 bands, 260 eV screening cutoff) on 16 vCPUs (Intel Xeon), summing to 2.6 min.", "r²SCAN single point with band energies (12 atoms, 64 k-points, bands at 11 k-points): 12 s on 4 vCPUs (Intel Xeon).", "r²SCAN+SOC single point with band energies (12 atoms, 64 k-points, with a search for the band edges over many further k-points): 17 s on 16 vCPUs (Intel Xeon).", "Together these used 54 vCPU-minutes."]}}